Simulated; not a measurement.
{"formula": "NaCePu2S4", "space_group": "P2/m", "property": "band gap", "method": {"name": "HSE06, without phonons or spin–orbit coupling", "program": "dft", "known_error": "In our tests HSE06 left no gap in two magnets that are measured to have one of about 1 eV or more."}, "notes": ["The calculation keeps the crystal's symmetry, so it could miss a gap that needs orbitals or charges to order, or atoms to pair.", "The remaining notes are on the crystal's structure and ground state.", "r²SCAN leaves the 4f electron of trivalent Ce at the Fermi level, which can make an insulator a metal. A partly filled 4f shell has several states in r²SCAN, and a calculation can end in one that is up to 0.1 eV per atom above the lowest.", "A partly filled 5f shell has several states in r²SCAN, and a calculation can end in one that is up to 0.1 eV per atom above the lowest, with another gap and another ranking of the magnetic orders. In our tests, r²SCAN's volumes for metals with moments on plutonium ran from 6% too small to 10% too large.", "The ground state's moments on plutonium are the spins alone, without the orbital moments that spin–orbit coupling brings. The real moments on plutonium, and their order, may be quite different, and in many such metals they vanish.", "DFT can miss strong correlation in the 5f bands of plutonium, so the real states at the Fermi level may be quite different.", "r²SCAN can give a metal moments that are too large, or that the real one lacks, and can choose the wrong order."], "caution": "The crystal's structure or ground state is in some doubt; see the notes after the results.", "values": {"band_gap_eV": 0.0}, "structure": {"cell": {"a": 6.942, "b": 4.03, "c": 7.107, "beta": 108.98}, "sites": [["Na", "1a", 0, 0, 0], ["Ce", "1e", 0.5, 0.5, 0], ["Pu", "1f", 0, 0.5, 0.5], ["Pu", "1g", 0.5, 0, 0.5], ["S", "2m", 0.2473, 0, 0.7455], ["S", "2n", 0.2537, 0.5, 0.2558]], "relaxed_in": "r²SCAN", "starting_structure": "a calculated one from the Alexandria database"}, "ground_state": {"method": "r²SCAN", "program": "dft", "energy_above_hull_meV_per_atom": 24, "band_gap_eV": 0.0, "band_gap_with_spin_orbit_eV": 0.0, "magnetic_order": "ferrimagnetic", "kind_of_order_is_decided_in_this_method": false}, "notes_on_the_results": {"notes": ["Neither spin has a gap at the Fermi level in HSE06.", "The remaining notes are on the crystal's structure and ground state.", "The magnetic order is undecided, since most of the net moment is that of Ce spins, alone or in chains or layers, on which the other spins' couplings largely cancel, and no order was obtained that differs only in that these alternate."]}, "run_times": {"this_property": ["HSE06 single point with band energies (16 atoms, 40 k-points, bands at 8 k-points, spin-polarised): 55 min on 32 vCPUs (Intel Xeon).", "PBEsol+U single point, with its SCF unconverged (16 atoms, 8 k-points, spin-polarised): 92 s on 4 vCPUs (Intel Xeon).", "PBEsol+U single point, 3 runs (16 atoms, 8 k-points, spin-polarised): 47 s to 4.8 min each on 4 vCPUs (Intel Xeon), summing to 7.1 min.", "PBEsol+U search for the lowest filling of the orbitals (16 atoms, 8 k-points, spin-polarised, light settings): 5.8 min on 4 vCPUs (Intel Xeon).", "HSE06 single point with band energies, with its SCF unconverged, 6 runs (16 atoms, 40 k-points, bands at 8 k-points, spin-polarised): 3.3 to 9.8 min each on 32 vCPUs (Intel Xeon), summing to 36 min.", "Together these used 50 vCPU-hours."]}}